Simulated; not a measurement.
{"formula": "Pd5In2Ge", "space_group": "Pbam", "property": "orbital make-up of the electronic states", "method": {"name": "r²SCAN, with Löwdin's projections of the states", "program": "our DFT code", "known_error": "In our tests on 61 crystals, our DFT code and VASP agreed within 0.05 eV on a centre and 1 point on a share nine times in ten, but another choice of orbitals often changes a share by 10 to 60% of itself, and typically moves a centre by 0.1 eV, or by 0.3 for an early metal's d and 0.7 for a metal's p."}, "notes": ["Our DFT code projects the states on free atoms' orbitals, made orthogonal by Löwdin's method, and our own script averages over energy, so counts and shares are approximate.", "A shell's centre is the mean energy of the middle 80% of its filled states, over all its element's atoms, and its marks are the means around their 10% and 90% points. Its count includes its share of the bonds, so a formally empty shell has one too.", "Energies are from the Fermi level, and states are counted down to −12 eV, or −17 for In 5s, In 5p, Ge 4s and Ge 4p. A shell may have gaps between its marks, so its centre is a mean and needn't be a level. Weight in a distant band can pull a mark far out, and the centre too.", "Densities of states are of both spins, and are converged to about 5%, except beside narrow peaks and in dips. Those at the Fermi level are averaged over about 0.1 eV, so beside a steep edge they take in its tail.", "The rest of the states lies in shells that aren't named, such as most elements' outer s, or in no orbital, as between the atoms. Most metals' empty p shells aren't projected on, so their neighbours' counts and shares take in part of that weight.", "These states are calculated without spin–orbit coupling, which would split In 5p."], "values": {"filled_shells": {"Pd 4d": {"electrons_per_atom": 9.3, "centre_eV": -3.24, "lower_mark_eV": -5.0, "upper_mark_eV": -1.7}, "In 5s": {"electrons_per_atom": 1.1, "centre_eV": -6.51, "lower_mark_eV": -8.2, "upper_mark_eV": -1.7}, "In 5p": {"electrons_per_atom": 2.0, "centre_eV": -3.77, "lower_mark_eV": -7.3, "upper_mark_eV": -0.5}, "Ge 4s": {"electrons_per_atom": 1.4, "centre_eV": -9.51, "lower_mark_eV": -10.8, "upper_mark_eV": -3.0}, "Ge 4p": {"electrons_per_atom": 2.7, "centre_eV": -4.28, "lower_mark_eV": -6.8, "upper_mark_eV": -1.0}}, "states_at_the_fermi_level_per_eV_per_atom": 0.34, "mean_states_per_eV_per_atom_in_ranges_from_the_fermi_level": {"−1.5 to 0 eV": 0.39, "−0.3 to 0 eV": 0.4, "0 to 0.3 eV": 0.32, "0 to 1.5 eV": 0.31}, "shares_at_the_fermi_level_percent": {"Pd 4d": 45, "In 5p": 28, "Ge 4p": 10, "In 5s": 3, "Ge 4s": 3, "the rest": 9}, "states_at_the_fermi_level_per_eV_per_atom_of_its_element": {"Pd 4d": 0.25, "In 5s": 0.048, "In 5p": 0.39, "Ge 4s": 0.089, "Ge 4p": 0.28}}, "structure": {"cell": {"a": 5.631, "b": 10.862, "c": 4.232}, "sites": [["Pd", "2a", 0, 0, 0], ["Pd", "4g", 0.0777, 0.2728, 0], ["Pd", "4h", 0.1775, 0.5938, 0.5], ["In", "4h", 0.1482, 0.8495, 0.5], ["Ge", "2c", 0, 0.5, 0]], "relaxed_in": "r²SCAN", "starting_structure": "a calculated one from the Alexandria database"}, "ground_state": {"method": "r²SCAN", "program": "our DFT code", "energy_above_hull_meV_per_atom": 23, "magnetic_order": "none"}, "notes_on_the_results": {"notes": ["Within 1.5 eV of the Fermi level the density of states, per eV and atom and averaged over about 0.1 eV, is highest (0.79) at the lower end of that range. Within 1.5 eV of the Fermi level it is lowest (0.24) at +1.40 eV."]}, "run_times": {"this_property": ["Our DFT code, r²SCAN single point with density of states (16 atoms, 252 k-points, 1,152-point k-mesh for the density of states): 76 s on 16 vCPUs (Intel Xeon)."]}}